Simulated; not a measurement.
{"formula": "Mg2Ir3Sn", "space_group": "R-3m", "property": "Mössbauer parameters", "of": {"nucleus": "119Sn"}, "method": {"name": "r²SCAN", "program": "dft", "known_error": "In our tests its isomer shifts missed 27 measured ones by 0.12 mm/s on average, and its splittings were typically a quarter off, and too large for tin(II)."}, "notes": ["The parameters are for atoms at rest. Velocities are for the γ ray of 23.87 keV. The splitting has the sign of eQVzz, for the excited level's tabulated quadrupole moment Q of −132 mb (Stone, IAEA, INDC(NDS)-0833, 2021).", "The hyperfine field rests on the calculated magnetic order, leaves out its orbital and dipolar parts, and isn't given as a value. At Sb in Pd₂MnSb it was 15% too large (Phys. Rev. C 13, OSTI 7362589).", "The isomer shift is against CaSnO₃ or SnO₂, from the density at the nucleus by a straight line that is fitted to the measured shifts of 27 sites. How well it ranks similar crystals hasn't been tested.", "Spin–orbit coupling is left out, which can move the gradients at and beside Ir and Sn. In our tests it moved some heavy elements' by next to nothing, and Bi's in Bi₂Se₃ by over half.", "The gradients are those of the magnetic state, whose order, uneven filling of the orbitals or slight distortion can give a site a gradient or an asymmetry that the structure's symmetry forbids."], "caution": "The crystal's structure or ground state is in some doubt; see the notes after the results.", "values": {"sites": {"Sn": {"isomer_shift_mm_per_s": 1.43, "quadrupole_splitting_mm_per_s": 1.64, "Vzz_1e21_V_per_m2": -19.8, "asymmetry": 0, "Vzz_axis": "along c", "contact_hyperfine_field_T": null}}}, "structure": {"cell": {"a": 5.406, "c": 12.481}, "sites": [["Mg", "6c", 0, 0, 0.3799], ["Ir", "9d", 0.5, 0, 0.5], ["Sn", "3a", 0, 0, 0]], "relaxed_in": "r²SCAN", "starting_structure": "a guess, made by putting other elements into a known structure and scaling its cell"}, "ground_state": {"method": "r²SCAN", "program": "dft", "energy_above_hull_meV_per_atom": 235, "magnetic_order": "ferromagnetic"}, "notes_on_the_results": {"notes": ["At Sn the calculation gives a contact hyperfine field of +4.3 T, counted as positive along the crystal's net spin moment.", "By Löwdin's projections, Sn's valence shell holds 1.44 s and 3.13 p electrons, of which the p orbital along the axis of Vzz holds 1.05 electrons, and the two across it 1.04 each on average. These counts move charge from anions to cations, so they compare only between sites with like neighbours, and to about 0.03 electron. In our tests an imbalance of under 0.2 electron followed the gradient poorly. In a few test crystals an s electron was worth about +3.6 mm/s of shift, and a p electron −0.4.", "The remaining notes are on the crystal's structure and ground state.", "The crystal lies 235 meV per atom above another structure of this formula, one built by analogy with a form of Mg₂Rh₃Sn, in space group P-3m1.", "DFT often gives a metal weak moments that the real one lacks, so this one's may not be real."]}, "run_times": {"this_property": ["r²SCAN single point with electric field gradients, 2 runs (6 atoms, spin-polarised): 17 s (12×12×12 k-mesh) and 51 s (16×16×16 k-mesh) on 16 vCPUs.", "r²SCAN single point (6 atoms, 1,024 k-points, spin-polarised): 64 s on 4 vCPUs (Intel Xeon).", "Together these used 22 vCPU-minutes."]}}